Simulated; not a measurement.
{"formula": "YCu5Au7", "space_group": "Imm2", "property": "Mössbauer parameters", "of": {"nucleus": "197Au"}, "method": {"name": "r²SCAN", "program": "dft", "known_error": "Those of linear gold(I) were 11 to 38% too small, and those of square-planar gold(III) up to 1.9 mm/s off, most of all where the measured one is near zero."}, "notes": ["Spin–orbit coupling is left out, which can move the gradients at and beside Au. In our tests it moved some heavy elements' by next to nothing, and Bi's in Bi₂Se₃ by over half.", "Where the asymmetry is near 1, the signs and Vzz's axis say little.", "The line was fitted to shifts from −1.47 to +2.45 mm/s, so one outside that range may be further off."], "structure": {"cell": {"a": 5.17, "b": 8.994, "c": 9.017}, "sites": [["Y", "2a", 0, 0, 0], ["Cu", "2b", 0, 0.5, 0.2603], ["Cu", "8e", 0.2485, 0.2545, 0.2423], ["Au", "2a", 0, 0, 0.3398], ["Au", "2a", 0, 0, 0.6674], ["Au", "2b", 0, 0.5, 0.7198], ["Au", "4d", 0, 0.2999, 0.4869], ["Au", "4d", 0, 0.3394, 0.9972]], "relaxed_in": "r²SCAN", "starting_structure": "a calculated one from the Alexandria database"}, "values": {"sites": {"Au1": {"isomer_shift_mm_per_s": null, "quadrupole_splitting_mm_per_s": 1.65, "Vzz_1e21_V_per_m2": 15.6, "asymmetry": 0.02, "Vzz_axis": "along c (along its bonds to Au and Y)"}, "Au2": {"isomer_shift_mm_per_s": null, "quadrupole_splitting_mm_per_s": 1.82, "Vzz_1e21_V_per_m2": 17.1, "asymmetry": 0.16, "Vzz_axis": "along c (towards a neighbouring Au)"}, "Au3": {"isomer_shift_mm_per_s": null, "quadrupole_splitting_mm_per_s": -1.3, "Vzz_1e21_V_per_m2": -12.2, "asymmetry": 0.04, "Vzz_axis": "along b"}, "Au4": {"isomer_shift_mm_per_s": null, "quadrupole_splitting_mm_per_s": -1.93, "Vzz_1e21_V_per_m2": -17.9, "asymmetry": 0.33, "Vzz_axis": "at 30° to its shortest bond (to Cu)"}, "Au5": {"isomer_shift_mm_per_s": null, "quadrupole_splitting_mm_per_s": 1.51, "Vzz_1e21_V_per_m2": 12.8, "asymmetry": 0.84, "Vzz_axis": "along b (towards a neighbouring Au)"}}}, "ground_state": {"method": "r²SCAN", "program": "dft", "energy_above_hull_meV_per_atom": 6, "magnetic_order": "none"}, "notes_on_the_results": {"notes": ["The parameters are for atoms at rest. Velocities are for the γ ray of 77.3 keV. The splitting has the sign of eQVzz, for the ground level's tabulated quadrupole moment Q of +547 mb (Stone, IAEA, INDC(NDS)-0833, 2021). A site's number counts its element's sites in the structure's order.", "At Au1 the isomer shift comes out as +1.57 mm/s.", "At Au2 the isomer shift comes out as +2.93 mm/s.", "At Au3 the isomer shift comes out as +2.03 mm/s.", "At Au4 the isomer shift comes out as +2.65 mm/s.", "At Au5 the isomer shift comes out as +1.97 mm/s.", "By Löwdin's projections in the DFT code, Au1's d orbitals hold 9.76 electrons, and dxy + dx²−y² − (dxz + dyz)/2 − dz² is +0.02, with z along the axis of Vzz; Au2's d orbitals hold 9.75 electrons, and dxy + dx²−y² − (dxz + dyz)/2 − dz² is +0.02, with z along the axis of Vzz; Au4's d orbitals hold 9.72 electrons, and dxy + dx²−y² − (dxz + dyz)/2 − dz² is +0.01, with z along the axis of Vzz. These counts move charge from anions to cations, so they compare only between sites with like neighbours, and to about 0.03 electron. A positive imbalance makes Vzz more positive, but uneven p orbitals, which aren't counted, often outweigh it.", "The isomer shift is against a source in Pt, from the density at the nucleus by a straight line that is fitted to the measured shifts of 12 sites. It misses those by nearly a fifth of their range, so the shift isn't given as a value."]}, "run_times": {"this_property": ["r²SCAN single point with electric field gradients (13 atoms, 864 k-points): 2.2 min on 4 vCPUs (Intel Xeon).", "r²SCAN single point with electric field gradients on a coarser k-mesh as a check (13 atoms, 500 k-points): 1.7 min on 4 vCPUs (Intel Xeon).", "r²SCAN single point (13 atoms, 500 k-points): 47 s on 16 vCPUs (Intel Xeon).", "Together these used 28 vCPU-minutes."]}}